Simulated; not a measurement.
{"material": "amorphous SiO₂/largely crystalline HfO₂ with an oxide layer of 50% Ce and 50% Mg", "family": "dipole layers between amorphous silica and largely crystalline hafnia", "design": {"dopant": "Ce", "codopant": "Mg", "share": 50}, "added_cations_1e14_per_cm2": {"Ce": 3.63, "Mg": 3.63}, "method": "Learned potentials made this structure. NEP89 quenched the two films, and PET-MAD relaxed them, and then, with every mass set to 25 u, melted the middle of the stack at 5000 K, held it at 3200 K for 4.5 ps, cooled it to 1400 K in 9 ps and then to 100 K, and relaxed it. r²SCAN at 500 eV (PAW, Γ point, dipole correction) then relaxed it for up to 12 steps, towards 0.12 eV/Å. Atoms tagged 0 stayed where the potentials put them, and those tagged 2 moved as one body. The undoped stacks' and crystalline oxides' values were calculated beforehand in the DFT code, with the same PAW files. A threshold shift is the vacuum step of a blank, which is the same stack with a layer of HfO₂, less this stack's.", "check_against_measurements": "This method missed its check: for six elements, differences between mean shifts were 0.32 V off, where 0.25 was allowed and predicting no change gives 0.44. That supports a large change's direction, and not its size. The other quantities are unchecked. No measured shift was compared for Ce.", "limits": "There is no silicon channel, gate metal or fixed charge, and the layer was put at the interface by hand. The potentials have no explicit long-range electrostatics. PET-MAD's energies favour large dipoles more than r²SCAN's do, so it probably exaggerates differences between layers. The slab's free faces can set its gap. The melt's height is fixed by an assumed volume for each oxide, which the added thickness mostly repeats.", "note": "This is one small glass. Its step scatters from glass to glass by 0.6 to 1.2 V, depending on the layer, so only the mean of many is a prediction. A state's shares are as the DFT code divides it among the atoms, and another division would give other shares.", "zero_of_the_shifts": "The blank only adds HfO₂ to HfO₂, which should shift nothing, yet its vacuum step lies 0.26 ± 0.05 V from that of the stack with no layer, for an unknown cause. So the zero of these shifts is unsure by about that much, and those from the blank were mostly more negative than the measured ones.", "threshold_shift_of_all_cells_V": {"mean": -0.422, "standard_error": 0.064, "cells": 125, "mean_from_the_stack_with_no_layer": -0.147}, "r2SCAN": {"vacuum_step_hafnia_less_silica_eV": -0.172, "slab_gap_eV": 1.836, "highest_filled_state_shares": {"Si": 0.0, "O": 0.95, "Hf": 0.04, "Ce": 0.0, "Mg": 0.0}, "lowest_empty_state_shares": {"Si": 0.0, "O": 0.04, "Hf": 0.0, "Ce": 0.96, "Mg": 0.0}, "threshold_shift_V": -1.246, "largest_force_left_eV_per_angstrom": 0.051, "dopants": {"Ce": {"effective_coordination_number": 4.72, "oxygen_bond_angstrom": 2.202, "share_of_its_oxygens_on_Si": 0.28, "share_of_its_oxygens_on_Hf": 0.5}, "Mg": {"effective_coordination_number": 4.3, "oxygen_bond_angstrom": 2.004, "share_of_its_oxygens_on_Si": 0.23, "share_of_its_oxygens_on_Hf": 0.54}}, "Si_O_Si_bridges": 44, "oxygens_on_one_Si": 8, "O_O_bonds": 0}, "structure_from_the_learned_potentials": {"cell_angstrom": [10.5, 10.5, 29.0], "elements": "Si O O Si Si Si Si O O Si Si O Si O O O O O O Si O O Si O O O O Si O Si O Si O O O O O O Si O O O Si O Si O Si Si O Si O Si Si O O Si O O O O O O O Si O Si O O O O O O O O O Hf Hf Hf O O O Hf O Hf O Hf O Hf Hf Hf O O O Hf O O Hf Hf O O Hf Hf O O O Hf O O Hf O O Hf O O O O O Hf Hf O O Hf O O Hf O O Hf Hf O O O O O O O O O O O Hf O O O O Ce Mg O O Ce Ce O Mg O O O Mg O Mg O O Ce O O", "tags": "00011000001101010111011001100101111101110100111110001101111001001010101012121222221222212211211211212121112211121121212211221222211121121121112211111111111111111111", "positions_angstrom": [[0.76, 0.581, 6.012], [4.452, 4.374, 8.178], [8.65, 3.185, 6.902], [4.855, 1.741, 12.788], [0.0, 3.937, 10.462], [4.683, 7.5, 6.712], [5.706, 1.906, 6.105], [0.191, 9.733, 6.719], [2.17, 0.05, 5.36], [8.631, 1.666, 6.312], [6.056, 6.884, 10.697], [5.095, 4.758, 14.069], [9.533, 9.768, 7.862], [2.427, 5.845, 15.318], [4.379, 6.017, 6.099], [1.113, 2.682, 10.797], [1.183, 1.844, 6.938], [0.992, 9.808, 11.656], [10.102, 5.791, 13.154], [2.284, 7.226, 16.133], [5.341, 3.475, 5.84], [5.368, 10.104, 9.7], [6.115, 4.504, 12.87], [3.704, 10.429, 7.615], [3.813, 7.754, 8.068], [3.316, 1.794, 12.148], [0.737, 5.321, 10.921], [9.352, 4.511, 7.505], [2.787, 3.875, 6.202], [2.204, 8.726, 11.581], [4.206, 8.718, 5.722], [9.178, 4.343, 13.06], [10.14, 9.801, 9.367], [9.848, 3.483, 14.235], [9.326, 0.196, 14.524], [5.649, 0.383, 12.245], [7.197, 1.58, 5.562], [6.169, 8.346, 11.464], [3.198, 4.446, 9.186], [8.123, 8.049, 14.738], [8.646, 0.603, 7.555], [6.272, 5.631, 11.677], [1.56, 3.396, 7.149], [2.054, 3.38, 8.694], [3.23, 7.192, 9.402], [1.714, 7.375, 12.409], [0.377, 6.576, 11.883], [2.801, 2.398, 10.734], [2.224, 8.253, 10.025], [7.62, 7.162, 7.86], [9.89, 1.242, 5.319], [4.726, 0.668, 8.645], [5.206, 9.659, 11.286], [3.478, 3.906, 10.662], [8.622, 8.436, 7.858], [10.03, 9.361, 10.936], [7.039, 6.857, 9.387], [3.641, 1.504, 9.624], [5.765, 3.008, 12.28], [9.582, 4.357, 9.101], [0.354, 4.46, 6.87], [9.985, 7.689, 11.117], [4.675, 0.869, 5.385], [4.265, 4.461, 6.554], [8.823, 9.967, 11.724], [3.661, 10.243, 5.99], [2.445, 5.846, 9.035], [8.454, 5.859, 7.276], [9.348, 3.691, 11.59], [5.608, 1.663, 7.722], [7.65, 4.555, 13.454], [6.298, 7.531, 6.974], [2.347, 1.709, 19.658], [6.562, 1.64, 23.678], [7.545, 5.024, 16.499], [5.124, 1.639, 22.153], [6.267, 1.485, 17.959], [10.379, 5.135, 22.148], [6.236, 10.388, 21.866], [9.007, 5.133, 23.617], [3.71, 6.895, 21.673], [10.374, 1.639, 22.15], [9.768, 3.39, 18.208], [5.122, 8.64, 22.158], [3.708, 10.392, 21.67], [7.709, 10.388, 23.251], [8.968, 3.379, 21.665], [3.526, 6.822, 19.521], [7.712, 6.887, 23.251], [7.713, 3.384, 23.249], [2.389, 8.637, 19.578], [4.975, 7.009, 18.104], [3.751, 8.644, 23.63], [0.709, 5.06, 18.313], [7.591, 5.296, 19.684], [8.962, 6.889, 21.666], [3.483, 10.498, 19.523], [8.76, 10.335, 19.576], [1.31, 8.64, 23.678], [10.102, 5.188, 20.032], [2.459, 6.889, 23.255], [8.405, 3.363, 19.663], [6.245, 3.387, 21.857], [10.134, 1.52, 19.981], [2.113, 10.484, 17.789], [3.547, 3.474, 19.358], [0.996, 3.387, 21.858], [6.568, 5.135, 23.678], [0.785, 1.686, 18.257], [7.61, 1.915, 16.556], [0.036, 1.752, 16.304], [2.461, 3.387, 23.252], [4.411, 4.412, 17.601], [2.188, 6.785, 17.782], [0.988, 6.889, 21.865], [4.852, 8.668, 20.089], [0.986, 10.39, 21.864], [8.755, 6.951, 19.632], [2.457, 10.39, 23.254], [9.003, 8.639, 23.621], [10.108, 6.954, 18.142], [6.158, 8.634, 18.538], [3.752, 1.64, 23.627], [3.717, 3.386, 21.669], [6.256, 5.317, 18.077], [6.237, 6.89, 21.867], [1.316, 5.136, 23.678], [10.373, 8.64, 22.15], [5.128, 5.136, 22.154], [4.452, 1.893, 16.943], [10.049, 10.275, 17.962], [10.172, 8.67, 19.999], [8.959, 10.39, 21.664], [4.85, 5.145, 20.016], [4.84, 1.645, 19.859], [6.563, 8.638, 23.681], [10.351, 5.094, 16.35], [7.434, 10.139, 17.839], [1.31, 1.642, 23.679], [7.59, 1.468, 19.678], [0.886, 8.682, 18.212], [1.913, 3.411, 17.86], [3.756, 5.138, 23.623], [9.002, 1.634, 23.624], [4.861, 10.144, 17.967], [3.894, 3.712, 15.591], [8.914, 3.429, 16.302], [0.841, 8.046, 16.144], [7.498, 7.184, 17.896], [8.889, 6.763, 16.038], [0.536, 1.364, 14.233], [2.089, 3.091, 14.703], [8.274, 9.497, 13.46], [4.679, 1.644, 14.371], [4.475, 6.782, 10.332], [3.459, 8.329, 15.922], [0.948, 4.681, 14.817], [3.7, 9.274, 11.844], [8.864, 0.424, 16.419], [6.647, 3.384, 18.555], [2.316, 5.13, 19.692], [3.669, 10.498, 15.911], [7.582, 8.653, 19.99], [2.088, 0.055, 14.624]]}, "structure_after_r2SCAN": {"cell_angstrom": [10.5, 10.5, 29.0], "elements": "Si O O Si Si Si Si O O Si Si O Si O O O O O O Si O O Si O O O O Si O Si O Si O O O O O O Si O O O Si O Si O Si Si O Si O Si Si O O Si O O O O O O O Si O Si O O O O O O O O O Hf Hf Hf O O O Hf O Hf O Hf O Hf Hf Hf O O O Hf O O Hf Hf O O Hf Hf O O O Hf O O Hf O O Hf O O O O O Hf Hf O O Hf O O Hf O O Hf Hf O O O O O O O O O O O Hf O O O O Ce Mg O O Ce Ce O Mg O O O Mg O Mg O O Ce O O", "tags": "00011000001101010111011001100101111101110100111110001101111001001010101012121222221222212211211211212121112211121121212211221222211121121121112211111111111111111111", "positions_angstrom": [[0.76, 0.581, 6.012], [4.452, 4.374, 8.178], [8.65, 3.185, 6.902], [4.916, 1.844, 12.772], [0.017, 3.989, 10.47], [4.683, 7.5, 6.712], [5.706, 1.906, 6.105], [0.191, 9.733, 6.719], [2.17, 0.05, 5.36], [8.631, 1.666, 6.312], [6.07, 6.938, 10.687], [5.178, 4.942, 14.004], [9.533, 9.768, 7.862], [2.662, 6.191, 15.276], [4.379, 6.017, 6.099], [1.148, 2.744, 10.828], [1.183, 1.844, 6.938], [1.033, 9.887, 11.604], [10.068, 5.983, 13.071], [2.587, 7.582, 16.086], [5.341, 3.475, 5.84], [5.397, 10.124, 9.682], [6.187, 4.588, 12.831], [3.704, 10.429, 7.615], [3.813, 7.754, 8.068], [3.354, 1.866, 12.173], [0.727, 5.406, 10.873], [9.352, 4.511, 7.505], [2.787, 3.875, 6.202], [2.228, 8.792, 11.536], [4.206, 8.718, 5.722], [9.238, 4.495, 13.074], [10.176, 9.878, 9.333], [10.019, 3.785, 14.273], [9.56, 0.596, 14.478], [5.66, 0.468, 12.208], [7.197, 1.58, 5.562], [6.175, 8.397, 11.436], [3.195, 4.458, 9.178], [8.334, 8.416, 14.743], [8.646, 0.603, 7.555], [6.368, 5.684, 11.628], [1.56, 3.396, 7.149], [2.054, 3.38, 8.694], [3.243, 7.198, 9.407], [1.714, 7.449, 12.362], [0.37, 6.688, 11.799], [2.833, 2.428, 10.744], [2.242, 8.286, 9.992], [7.62, 7.162, 7.86], [9.89, 1.242, 5.319], [4.726, 0.668, 8.645], [5.233, 9.717, 11.278], [3.497, 3.935, 10.649], [8.622, 8.436, 7.858], [10.059, 9.469, 10.903], [7.04, 6.886, 9.372], [3.651, 1.511, 9.634], [5.804, 3.106, 12.229], [9.582, 4.357, 9.101], [0.354, 4.46, 6.87], [9.998, 7.804, 11.031], [4.675, 0.869, 5.385], [4.265, 4.461, 6.554], [8.866, 10.114, 11.676], [3.661, 10.243, 5.99], [2.45, 5.86, 9.024], [8.454, 5.859, 7.276], [9.416, 3.752, 11.643], [5.608, 1.663, 7.722], [7.703, 4.592, 13.446], [6.298, 7.531, 6.974], [2.678, 2.124, 19.588], [6.903, 2.052, 23.632], [7.853, 5.416, 16.458], [5.465, 2.05, 22.106], [6.581, 1.887, 17.921], [10.72, 5.546, 22.102], [6.577, 10.799, 21.819], [9.348, 5.545, 23.57], [4.051, 7.306, 21.627], [10.715, 2.05, 22.103], [10.094, 3.784, 18.172], [5.462, 9.052, 22.112], [4.049, 10.804, 21.624], [8.05, 10.799, 23.204], [9.309, 3.79, 21.619], [3.858, 7.212, 19.484], [8.053, 7.298, 23.204], [8.053, 3.795, 23.202], [2.727, 9.025, 19.513], [5.31, 7.414, 18.086], [4.092, 9.056, 23.584], [1.036, 5.461, 18.256], [7.923, 5.699, 19.643], [9.303, 7.3, 21.619], [3.821, 10.903, 19.489], [9.092, 10.739, 19.541], [1.651, 9.051, 23.631], [10.44, 5.598, 19.978], [2.8, 7.3, 23.208], [8.727, 3.762, 19.632], [6.586, 3.799, 21.811], [10.467, 1.922, 19.93], [2.443, 10.877, 17.758], [3.889, 3.87, 19.31], [1.336, 3.798, 21.811], [6.908, 5.546, 23.632], [1.102, 2.093, 18.207], [7.903, 2.318, 16.511], [0.347, 2.125, 16.266], [2.802, 3.798, 23.205], [4.734, 4.835, 17.552], [2.521, 7.157, 17.732], [1.329, 7.3, 21.818], [5.186, 9.094, 20.042], [1.327, 10.801, 21.818], [9.096, 7.348, 19.593], [2.798, 10.801, 23.208], [9.344, 9.05, 23.574], [10.441, 7.346, 18.09], [6.498, 9.035, 18.51], [4.093, 2.051, 23.58], [4.058, 3.797, 21.623], [6.584, 5.716, 18.048], [6.578, 7.301, 21.82], [1.656, 5.548, 23.631], [10.714, 9.051, 22.104], [5.469, 5.548, 22.107], [4.727, 2.304, 16.943], [10.377, 10.67, 17.918], [10.512, 9.069, 19.944], [9.299, 10.801, 21.617], [5.184, 5.544, 19.964], [5.176, 2.043, 19.813], [6.904, 9.049, 23.634], [10.647, 5.48, 16.299], [7.764, 10.537, 17.799], [1.651, 2.054, 23.633], [7.917, 1.866, 19.626], [1.211, 9.079, 18.174], [2.252, 3.813, 17.75], [4.097, 5.549, 23.576], [9.343, 2.045, 23.577], [5.189, 10.538, 17.92], [4.048, 4.04, 15.646], [9.208, 3.815, 16.276], [1.176, 8.444, 16.103], [7.834, 7.583, 17.858], [9.173, 7.149, 16.029], [0.814, 1.729, 14.188], [2.28, 3.447, 14.596], [8.514, 9.856, 13.499], [4.842, 1.807, 14.361], [4.484, 6.795, 10.34], [3.802, 8.632, 15.85], [1.166, 5.044, 14.735], [3.718, 9.337, 11.806], [9.165, 0.831, 16.386], [6.961, 3.783, 18.523], [2.647, 5.512, 19.627], [3.931, 10.809, 15.925], [7.919, 9.054, 19.952], [2.322, 0.394, 14.672]]}, "run_times": ["melt and quench of 2 cells with the learned potential PET-MAD, 64 runs (164 atoms): 2,116 to 5,305 s each on 4 vCPUs (AMD EPYC, Intel Xeon).", "r²SCAN relaxation, 128 runs (164 atoms): 418 to 20,547 s each on 16 vCPUs (AMD EPYC, Intel Xeon).", "HSE06 single point, 4 runs (164 atoms): 503 to 865 s each on 16 vCPUs (AMD EPYC, Intel Xeon)."]}